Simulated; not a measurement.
{"property": "capture of carriers at a defect's level", "host": "silicon", "formula": "Si", "space_group": "Fd-3m", "defect": "Au on a site of Si next to an interstitial C", "symbol": "Au_Si–C_i", "level": "(+1/0)", "series": ["Capture at the levels of Au_Si–C_i in silicon", "Capture at the (+1/0) level of Au_Si in silicon, alone and with a neighbouring defect", "Capture at the (+1/0) level of C_i in silicon, alone and with a neighbouring defect"], "method": "Every value is calculated by DFT, and not measured, in our plane-wave PAW DFT code. Each is under its method's name: the screened hybrid HSE06; DD-r²SCAN, which is r²SCAN with a share of 1/ε∞ = 0.089 of unscreened exact exchange; the middle-range hybrid HISS; or plain r²SCAN, whose gap is too narrow. The cell has 216 sites, on r²SCAN's lattice, with a shifted 2×2×2 k-mesh and smooth cutoffs centred on 390 eV (HSE06 and HISS) and 420 eV (DD-r²SCAN and r²SCAN). Each charge's start came from a search of many sites, shapes and spins in r²SCAN and HSE06, on an earlier build. HSE06 relaxed those starts. To find two states that a downhill path joins, one charge's structure is then given the other charge and relaxed. Each method relaxed both states at those spins, and followed each along the line through the minima, with closed shells kept unpolarised. Lower electronic states were searched for at both minima's structures, and not at the other points. The points take a looser SCF tolerance than the default, which moved a test's energy by under 0.2 meV. Where the carrier leaves its orbital on the defect, the difference of the two curves is extended as a straight line. Levels have Kumagai and Oba's correction (Phys. Rev. B 89, 195205), and count from that method's own band edges. Cross-sections follow Alkauskas, Yan and Van de Walle (Phys. Rev. B 90, 075202), on each method's anharmonic curves. All take HSE06's electron–phonon coupling with the bands within 26 meV of the edge, uncorrected for the cell's charge, and a point charge's Sommerfeld factor at HSE06's harmonic mean mass. That analysis is by our own code. There is no spin–orbit coupling, dispersion term, vibrational entropy or narrowing of the gap by vibrations.", "lab_check": {"result": "This kind missed most of the marks that were set before it was compared with measurements. Only its levels passed. The figures are HSE06's, mostly for Si, Ge and GaN, and no gate oxide or silicon nitride was checked.", "levels": "Passed in HSE06 and DD-r²SCAN, and missed in the other two. 55 of 57 were found, and missed by 0.13 eV on average (10% of the gap), and by up to 0.67. DD-r²SCAN's missed by 0.13, HISS's by 0.18 and r²SCAN's by 0.28. Differences within a host missed by 0.14 eV, which is 90% of their mean size, though those over 0.2 eV had the right sign in 93% of pairs. The only three in oxides (Ga₂O₃ and ZnO) were all about 0.4 eV too shallow (34 to 71% of their depth). HSE06's gaps of GaN and AlN are 8% too narrow, and the other hybrids' 5 to 16% too wide. Oxides' gaps may be further off.", "relaxation_energies": "Missed. 20 were too large by 0.17 eV on average (53% of the measured mean), as an offset and not a factor, and the other hybrids' were larger still. In GaN about 0.07 eV of that comes from how the measured ones are defined. Changes within a host were good to 28%, and those over 0.1 eV had the right sign in 96% of pairs. Ten phonon energies were 37% too low, largely as they leave out the ions beyond the cell.", "light": "Missed. All 16 energies were too low, by 0.45 eV on average (17%; DD-r²SCAN's missed by 12% and HISS's by 11%) and by up to 1.3 in ZnO, though changes over 0.2 eV within a host all had the right sign. Ten widths in GaN were within 11% on average, but their order was unreliable.", "cross_sections": "Missed badly. 30 of 44 got a value. The 16 that release under three times their relaxation energy were off by a median factor of 10, and by up to 10⁵. The other 14 were off by a median factor of about 6,000, and by up to 10¹⁰ or more, nearly all too low, as were all 7 at attractive centres.", "barriers": "Missed. The cross-sections' own had a value for only 11, which missed by 0.02 eV on average, or as much as their size. Of the 16 classical barriers on the curves, 8 were under 0.1 eV, and the rest were 0.12 to 2.3 eV. So a high barrier or a small cross-section here doesn't show that the real capture is slow."}, "known_error": "A random sample, of 69 levels of 25 defects, was repeated in HSE06 in a cell about twice as large, at one k-point. In gaps over 2 eV the levels moved by 0.3% of the gap on average, the relaxation energies by 1.5% of their mean and the barriers by 5% of theirs. In narrower gaps those were 1.3%, 7% and 27%, the last mostly in a few cases. Cross-sections typically moved under twofold, but at worst by over 10⁵ (in Ge). By the later, fuller set of those repeats, about one in nine distances between the minima, and one in seven Huang–Rhys factors, moved by 10% or more. Searching 26 crossings in all coordinates changed their barriers by about 20% of their mean, and lowered 5 by over 0.1 eV. In a small cell, VASP's HSE06 repeated 172 sums of the two relaxation energies to 0.3% of their mean in the wider gaps, and to 0.5% in the narrower. In one more it ended in another electronic state, and was 55% higher. A barrier that rests on an extended curve is rough. Searching 61 defects again, with three times the random moves, found a lower state at 7 of their 183 stable charges (4%).", "definitions": "Q is the mass-weighted distance along the straight line from the higher charge's minimum (x = 0) to the lower's (x = 1). A charge's relaxation energy is its energy at the other's structure above its own minimum. Its phonon energy is from the cell's curvature along Q about that minimum, and its Huang–Rhys factor counts the phonons in its relaxation. A barrier on the curves is the least classical energy at which the two states meet, with the carrier at its band's edge. Tunnelling or a crossing off the line can make a real activation energy far lower, and a repulsive centre's field adds to it. Marcus's is (released − λ)²/4λ, for the mean relaxation energy λ, where the two are within twofold. A capture is inverted if it releases more than the final charge's relaxation energy. Light's energies are vertical ones, between the level and that band's edge. They're given where they lie in the gap and both charges keep the carrier on the defect, and don't show that it glows. A width is at half height, for a Gaussian. It takes one vibration along the line for all those in the cell, and so is narrower than they would give wherever soft and stiff ones both take part. A cross-section is for direct capture by many phonons alone, into one final structure, and is the coefficient over √(3kT/m), with the density-of-states mass. It leaves out capture through excited or hydrogen-like states, other vibrations, Auger capture and light, so a real one can be far larger. The carrier is taken to be in its band, though many oxides trap holes by themselves. A host's atom between the sites, with an empty site beside it, has sometimes just swung aside by about 1 Å, with its bonds whole. A small v is a vacancy.", "notes_with_values_in_HSE06_unless_they_name_another_method": ["Some of these results are doubtful; see the notes after them."], "band_gap_eV": {"HSE06": 1.14, "DD-r²SCAN": 1.15, "HISS": 1.42, "r²SCAN": 0.77}, "level_above_valence_band_eV": {"HSE06": 0.13, "DD-r²SCAN": 0.14, "HISS": 0.25, "r²SCAN": 0.01}, "distance_between_the_minima_u½Å": {"HSE06": 1.48, "DD-r²SCAN": 1.41, "HISS": 2.13, "r²SCAN": 1.32}, "longest_move_of_an_atom_Å": {"HSE06": 0.09, "DD-r²SCAN": 0.09, "HISS": 0.15, "r²SCAN": 0.08}, "states": [{"charge": 1, "net_spin_μB": 2, "structure_in_HSE06": "One C lies between the sites, with 3 Si at 1.81 to 1.82 Å. One Au lies 0.58 Å from a 4-fold site of Si, with 5 Si at 2.49 to 2.68 Å. Those two atoms are 3.59 Å apart. Of the host's other atoms, these have drawn apart: Si–Si from 2.36 to 3.32 Å.", "relaxation_energy_eV": {"HSE06": 0.1, "DD-r²SCAN": 0.09, "HISS": 0.13, "r²SCAN": 0.07}, "phonon_energy_meV": {"HSE06": 20, "DD-r²SCAN": 20, "HISS": 13, "r²SCAN": 20}, "Huang_Rhys_factor": {"HSE06": 5.2, "DD-r²SCAN": 4.6, "HISS": 10.0, "r²SCAN": 3.5}}, {"charge": 0, "net_spin_μB": 1, "structure_in_HSE06": "One C lies between the sites, with 3 Si at 1.81 to 1.85 Å. One Au lies 0.60 Å from a 4-fold site of Si, with 5 Si at 2.45 to 2.61 Å. Those two atoms are 3.52 Å apart. Of the host's other atoms, these have drawn apart: Si–Si from 2.36 to 3.32 Å.", "relaxation_energy_eV": {"HSE06": 0.12, "DD-r²SCAN": 0.06, "HISS": 0.11, "r²SCAN": 0.08}, "phonon_energy_meV": {"HSE06": 21, "DD-r²SCAN": 21, "HISS": 19, "r²SCAN": 20}, "Huang_Rhys_factor": {"HSE06": 5.5, "DD-r²SCAN": 3.0, "HISS": 6.0, "r²SCAN": 3.9}}], "electron_capture": {"reaction": "Au_Si–C_i(+1) + e⁻ → Au_Si–C_i(0)", "centre": "attractive", "energy_released_eV": {"HSE06": 1.01, "DD-r²SCAN": 1.01, "HISS": 1.18, "r²SCAN": 0.76}, "barrier_rests_on_an_extended_curve_in": "HISS and r²SCAN", "barrier_on_the_curves_eV": {"HSE06": "not found, as too few points count", "DD-r²SCAN": "not found, as too few points count", "HISS": "over 2.5", "r²SCAN": 1.25}, "Marcus's_barrier_eV": {"HSE06": 1.84, "DD-r²SCAN": "over 2.5", "HISS": 2.23, "r²SCAN": 1.57}, "emitted_light_eV": {"HSE06": 0.89, "DD-r²SCAN": 0.94, "HISS": 1.06, "r²SCAN": 0.68}, "its_width_at_0_K_eV": {"HSE06": 0.12, "HISS": 0.1, "r²SCAN": 0.09}, "absorbed_light_that_frees_the_carrier_eV": {"HSE06": 1.11, "DD-r²SCAN": 1.1, "HISS": 1.31}, "doubts_on_the_cross_section": "An attractive centre often captures much faster through its hydrogen-like states.", "direct_multiphonon_cross_section_at_300_K_cm²": {"HISS": "under 1e-24", "r²SCAN": "under 1e-24"}, "in_HSE06": {"coupling_eV_per_u½Å": 0.0034, "coupling_taken_at": "Au_Si–C_i(0)", "Sommerfeld_factor_at_300_K": 7.4}}, "hole_capture": {"reaction": "Au_Si–C_i(0) + h⁺ → Au_Si–C_i(+1)", "centre": "neutral", "energy_released_eV": {"HSE06": 0.13, "DD-r²SCAN": 0.14, "HISS": 0.25, "r²SCAN": 0.01}, "barrier_rests_on_an_extended_curve_in": "HSE06, DD-r²SCAN and HISS", "barrier_on_the_curves_eV": {"HSE06": 0.0, "DD-r²SCAN": 0.01, "HISS": 0.03, "r²SCAN": 0.01}, "Marcus's_barrier_eV": {"HSE06": 0.0, "DD-r²SCAN": 0.01, "HISS": 0.03, "r²SCAN": 0.01}, "emitted_light_eV": {"HISS": 0.11}, "absorbed_light_that_frees_the_carrier_eV": {"HSE06": 0.25, "DD-r²SCAN": 0.21, "HISS": 0.36, "r²SCAN": 0.09}, "direct_multiphonon_cross_section_at_300_K_cm²": {"HSE06": 4.5e-14, "DD-r²SCAN": 4.3e-14, "HISS": 4e-14, "r²SCAN": 9.4e-15}, "its_range_among_the_hybrids_in_decades": 0.1, "in_HSE06": {"coupling_eV_per_u½Å": 0.034, "coupling_taken_at": "Au_Si–C_i(+1)", "Sommerfeld_factor_at_300_K": 1.0, "coefficient_at_300_K_cm³_per_s": 6.9e-07, "cross_section_cm²": {"150 K": 7.4e-14, "450 K": 3.2e-14}, "its_activation_energy_near_300_K_eV": -0.02}}, "agreement_between_methods": {"the_level_lies": {"in the gap's lower half": "HSE06, DD-r²SCAN, HISS and r²SCAN"}, "the_lower_barrier_on_the_curves_is": {"the hole's": "HISS and r²SCAN"}, "the_electron's_capture_is": {"inverted": "HSE06, DD-r²SCAN, HISS and r²SCAN"}, "the_hole's_capture_is": {"inverted": "HSE06, DD-r²SCAN and HISS", "not inverted": "r²SCAN"}, "range_of_λ_among_the_hybrids_as_percent_of_its_mean": 44}, "atoms_in_HSE06": {"orbital_that_takes_the_carrier": "By Löwdin's projections at x = 0.5 and one k-point, which can make like atoms differ, it has 15% on Si4 (mostly p), 11% on Si3 (mostly p), 10% on Si6 (mostly p) and 7% on Au1 (mostly p), and 13% on the half of the atoms that is furthest from the defect.", "bonds_and_near_distances_that_change_most_Å_from_+1_to_0": ["Si2–Au1 2.677 → 2.612", "Si3–Au1 2.492 → 2.448", "Si5–Au1 2.510 → 2.473", "Si4–Au1 2.509 → 2.473", "Si8–Si5 2.386 → 2.413", "Si7–Si4 2.386 → 2.413"], "columns": "atom | place at x = 0, in Å from the defect's middle | move to x = 1, in Å | moments at x = 0 and 1, in μB", "nearest_atoms": ["Au1 | -1.22 -1.22 -0.51 | 0.02 0.01 -0.02 | 0.16 0.01", "C1 | 1.22 1.22 0.51 | -0.04 -0.04 0.00 | 0.45 0.45", "Si1 | 2.45 2.45 0.99 | -0.04 -0.04 0.00 | 0.05 0.05", "Si2 | 0.63 0.63 -1.11 | -0.03 -0.03 0.00 | 0.05 0.05", "Si3 | 0.04 0.04 1.24 | -0.05 -0.05 0.01 | 0.14 0.05", "Si4 | -2.95 -0.27 -2.05 | 0.06 -0.05 -0.05 | 0.09 0.00", "Si5 | -0.27 -2.96 -2.05 | -0.05 0.06 -0.05 | 0.08 0.00", "Si6 | -2.82 -2.82 0.65 | 0.04 0.04 0.04 | 0.08 0.00", "Si7 | -4.29 1.06 -0.58 | 0.05 -0.04 -0.02 | 0.01 0.00", "Si8 | 1.06 -4.29 -0.58 | -0.04 0.05 -0.02 | 0.01 0.00"]}, "curves_in_HSE06": {"columns": "x | Q in u½Å | the cell's energy in eV above its own minimum, of Au_Si–C_i(+1) | of Au_Si–C_i(0). Brackets mark a point that the curve leaves out, as one charge's electrons are changing their state there or before it, and a dash one that wasn't obtained.", "points": ["-5.46 | -8.10 | (2.606) | –", "-4.36 | -6.46 | (1.524) | –", "-1.15 | -1.70 | (0.119) | (0.314)", "0.00 | 0.00 | 0.000 | 0.116", "0.25 | 0.37 | 0.007 | 0.065", "0.50 | 0.74 | 0.026 | 0.029", "0.75 | 1.11 | 0.059 | 0.007", "1.00 | 1.48 | 0.104 | 0.000", "2.09 | 3.10 | (0.419) | 0.143", "3.23 | 4.80 | (0.929) | 0.605", "4.39 | 6.50 | – | 1.404", "5.59 | 8.28 | – | 2.604"]}, "host_crystal": {"primitive_cell_Å": ["0.0000 2.7221 -2.7221", "-2.7221 -2.7221 0.0000", "0.0000 2.7221 2.7221"], "supercell_matrix": [[-3, -6, -3], [-3, 0, 3], [-3, 0, -3]], "nearest_image_Å": 16.3, "means_over_directions_in_HSE06": {"optical_permittivity": 11.22, "static_permittivity": 11.2}, "masses_of_one_band_and_valley_in_HSE06": {"electron": {"density_of_states": 0.32, "harmonic_mean": 0.26}, "hole": {"density_of_states": 0.57, "harmonic_mean": 0.22}}}, "notes_on_the_results": {"notes_with_values_in_HSE06_unless_they_name_another_method": ["The search for starts, in HSE06 or r²SCAN, met a state well under its own lowest Au_Si–C_i(+1), at this charge or another, in which the host had rearranged further or another defect had formed. That state wasn't taken as a start.", "Au_Si–C_i(+1) has parallel spins that are shared among several atoms, which a hybrid's single determinant may favour too much.", "In the search for starts Au_Si–C_i(0) had another spin within 0.1 eV, so its spin is undecided.", "In DD-r²SCAN the carrier changes its orbital on the defect between the minima. The curves keep to one orbital, so barriers beyond that change are less sure."]}, "run_times": ["HSE06 relaxation and search for lower electronic states in our DFT code, 3 runs (217 atoms): 47 to 74 s each on one H100.", "HSE06 in our DFT code: both charges' relaxations, the points of both curves, and the searches for lower electronic states (217 atoms): 546 s on one H100.", "HSE06 relaxation of the perfect supercell, and band edges in the primitive cell, in our DFT code (216 atoms): 16 s on one H200.", "HSE06 electron–phonon couplings with the band edges in our DFT code (217 atoms): 484 s on one H100.", "DD-r²SCAN in our DFT code: both charges' relaxations, the points of both curves, and the searches for lower electronic states (217 atoms): 708 s on one H100.", "DD-r²SCAN relaxation of the perfect supercell, and band edges in the primitive cell, in our DFT code (216 atoms): 18 s on one H100.", "HISS in our DFT code: both charges' relaxations, the points of both curves, and the searches for lower electronic states (217 atoms): 698 s on one H100.", "HISS relaxation of the perfect supercell, and band edges in the primitive cell, in our DFT code (216 atoms): 29 s on one H200.", "r²SCAN in our DFT code: both charges' relaxations, the points of both curves, and the searches for lower electronic states (217 atoms): 4,672 s on 32 vCPUs (AMD EPYC 9755).", "r²SCAN relaxation of the perfect supercell, and band edges in the primitive cell, in our DFT code (216 atoms): 38 s on 32 vCPUs (AMD EPYC)."]}